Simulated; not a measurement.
{"formula": "Ca2MnSe3", "space_group": "Pnma", "property": "band gap", "method": {"name": "HSE06, without phonons or spin–orbit coupling", "program": "dft", "known_error": "In our tests on eight chalcogenides of divalent manganese, HSE06 missed the measured gap by 0.3 eV on average, and was about 1 eV too narrow in the one oxide."}, "notes": ["Whether the gap is direct is judged in the zone of the magnetic cell, which is twice as large as the crystal's primitive cell and folds its bands.", "Excitations within a partly filled d shell can absorb light far below this gap.", "The remaining notes are on the crystal's structure and ground state.", "r²SCAN can choose the wrong magnetic order, or give one to a crystal that really has none."], "values": {"band_gap_eV": 2.72, "gap_type": "direct", "least_direct_gap_eV": 2.72}, "structure": {"cell": {"a": 8.672, "b": 4.083, "c": 16.759}, "sites": [["Ca", "4c", 0.0956, 0.25, 0.2198], ["Ca", "4c", 0.2145, 0.25, 0.9537], ["Mn", "4c", 0.1049, 0.25, 0.6263], ["Se", "4c", 0.0505, 0.25, 0.4022], ["Se", "4c", 0.1642, 0.25, 0.773], ["Se", "4c", 0.3715, 0.25, 0.5716]], "relaxed_in": "r²SCAN", "starting_structure": "a guess, made by putting other elements into another crystal's structure, and relaxing or resizing it with learned potentials"}, "ground_state": {"method": "r²SCAN", "program": "dft", "energy_above_hull_meV_per_atom": 96, "band_gap_eV": 2.02, "magnetic_order": "antiferromagnetic"}, "run_times": {"this_property": ["HSE06 single point with band energies (48 atoms, 4 k-points, bands at 2 k-points, spin-polarised): 77 s on 32 vCPUs (Intel Xeon)."]}}